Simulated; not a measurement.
{"formula": "BaCoTaO5", "space_group": "C2/c", "property": "magnetic ordering temperature, exchange couplings and magnons", "method": {"name": "r²SCAN+U (U = 2.3 eV on Co) fit to collinear orders' energies, with a classical Monte Carlo", "program": "The DFT code and UppASD 6.0.2", "known_error": "On oxides and fluorides with a U it was mostly too low, and came within a quarter of the measured ordering temperature for 7 of 9 in our first test but only 1 of 11 in a second, where it gave 0.1 to 2 times the measured one, and it was far too high for a ferromagnetic iodide."}, "notes": ["The couplings are from the energies of collinear orders, with the relaxed crystal held. 19 runs were made, in cells of up to 32 atoms. The k-meshes have 24 to 45 points.", "The magnons are from linear spin-wave theory without anisotropy.", "The Curie–Weiss temperature is much rougher than an ordering temperature, and can have the wrong sign where couplings compete.", "A coupling's neighbours are the number of such pairs that an atom of its first site has, on average.", "With the same couplings, quantum spins S would have mean-field and Curie–Weiss temperatures (S + 1)/S times as large as these classical ones.", "With a U the couplings and magnons may still be too strong. Classical spins order too low, which can hide that in the temperature.", "The values leave out spin–orbit coupling.", "The remaining notes are on the crystal's structure and ground state.", "In our tests on oxides, the gap in r²SCAN with a U missed measured ones by 0.5 eV on average, and was about as often too wide as too narrow.", "r²SCAN+U can choose the wrong magnetic order, or give one to a crystal that really has none."], "values": {"neel_temperature_K": 40, "mean_field_temperature_K": 65, "curie_weiss_temperature_K": -73, "model_keeps_the_order": true, "magnon_bandwidth_meV": 8.5, "fastest_magnon_speed_km_per_s": 4.1, "slowest_magnon_speed_km_per_s": 2.0, "mean_spins_with_what_they_induce_μB": {"Co": 4.0}, "chief_couplings": [{"pair": "Co–Co", "distance_Å": 4.24, "neighbours": 2, "spins": "parallel", "J_meV": -0.2}, {"pair": "Co–Co", "distance_Å": 5.16, "neighbours": 2, "spins": "opposed", "J_meV": -0.21}, {"pair": "Co–Co", "distance_Å": 5.91, "neighbours": 4, "spins": "opposed", "J_meV": -1.48}, {"pair": "Co–Co", "distance_Å": 6.1, "neighbours": 2, "spins": "parallel", "J_meV": -0.09}, {"pair": "Co–Co", "distance_Å": 6.89, "neighbours": 2, "spins": "parallel", "J_meV": -0.05}, {"pair": "Co–Co", "distance_Å": 7.13, "neighbours": 2, "spins": "opposed", "J_meV": -5.65}, {"pair": "Co–Co", "distance_Å": 7.52, "neighbours": 2, "spins": "parallel", "J_meV": -0.07}, {"pair": "Co–Co", "distance_Å": 8.1, "neighbours": 2, "spins": "parallel", "J_meV": -0.1}, {"pair": "Co–Co", "distance_Å": 8.5, "neighbours": 4, "spins": "opposed", "J_meV": -0.04}]}, "structure": {"cell": {"a": 6.89, "b": 9.598, "c": 7.521, "beta": 111.81}, "sites": [["Ba", "4e", 0, 0.3307, 0.25], ["Co", "4e", 0, 0.6843, 0.25], ["Ta", "4a", 0, 0, 0], ["O", "4e", 0, 0.0562, 0.25], ["O", "8f", 0.0826, 0.1932, 0.5967], ["O", "8f", 0.1994, 0.438, 0.9126]], "relaxed_in": "r²SCAN+U (U = 2.3 eV on Co)", "starting_structure": "a calculated one from the Alexandria database"}, "ground_state": {"method": "r²SCAN+U", "program": "dft", "energy_above_hull_meV_per_atom": 82, "magnetic_order": "antiferromagnetic"}, "notes_on_the_results": {"notes": ["They are fitted to E = −Σ J e·e over pairs of unit vectors, so a positive J favours parallel spins. There are 9 couplings, out to 8.5 Å, which take in those of longer bonds. The fit has no separate term for one bond within that reach, at 7.41 Å, so its coupling is either missing or taken in by others. The fit misses the energies by 0.02 meV per spin, where those energies span 18 meV per spin.", "All of one atom's couplings add up to: Co +16.8 meV. In such a sum each counts as positive where it favours this order. In the model, parallel spins lie 18 meV per spin above this order, with the structure held.", "In the model this order is stable against every small turn, so no spiral, canting or other order lies lower."]}, "run_times": {"this_property": ["r²SCAN+U single point, 17 runs (32 atoms, 24 k-points, spin-polarised): 15 to 40 s each on 16 vCPUs (AMD EPYC), summing to 6.4 min.", "r²SCAN+U single point, 2 runs (16 atoms, 45 k-points, spin-polarised): 30 to 42 s each on 4 vCPUs (AMD EPYC).", "UppASD, classical Heisenberg Monte Carlo temperature scan with the model's ground state and spin waves (4 spins and 44 couplings per cell, supercells of some thousands of spins): 42 s on 16 vCPUs (AMD EPYC).", "Together these used 2.0 vCPU-hours."]}}